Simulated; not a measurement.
{"property": "adsorption energy", "adsorbate": "Ir(MeCp)(chd)", "adsorbate_name": "(1,3-cyclohexadiene)(methylcyclopentadienyl)iridium", "adsorbate_formula": "C12H15Ir", "surface": "α-cristobalite SiO₂(101) with 4.9 single silanols per nm²", "series": ["Adsorption of Ir(MeCp)(chd) on the metals, nitrides and oxides that meet in selective deposition, changing the surface"], "definition": "The energy of the slab with one adsorbate, less those of the relaxed clean slab and the free adsorbate, so that a negative one means binding. It has no zero-point, thermal or spin–orbit term.", "method": "Plane-wave PAW DFT, with a dipole correction and Gaussian smearing of 0.01 eV, extrapolated to none. r²SCAN+rVV10 relaxed the slabs at a cutoff of 570 eV with the Γ point. rev-vdW-DF2, RPBE-D3, HSE06-D3 and ωB97M-V are self-consistent single points on those structures, at 510 eV (570 for ωB97M-V). D3 is the dftd3 library's, with zero damping for RPBE and Becke–Johnson damping for HSE06. The free adsorbate is in a box, at Γ, relaxed from a conformer that the learned potential OrbMol chose. The DFT code's cutoffs are the middle of a smooth edge, and its single points have its search for lower electronic states. The slab's runs have no spin, and that with the adsorbate was tested for a magnetic state.", "slab": "The slab was cut from the bulk crystal, with two sheets of tetrahedra. Its lowest layers are held at the bulk's places, and their cut bonds are capped with H. Its top was annealed with the learned potential PET-MAD-S 1.6, and r²SCAN+rVV10 then chose among several forms. Its cell has 64 O, 32 Si and 16 H, and one adsorbate on one side, which is 0.61 per nm².", "search": "The learned potential PET-MAD with D3 and another learned potential proposed poses from 240 starts and 48 further moves. DFT took a few steps in 14 trials, and went on to relax 3. The search was for the whole molecule, and didn't look for its reactions, whose products may lie much lower. A further search with PET-MAD, from 80 more starts, let the molecule's ligands slip on its metal, and DFT's trials include its best whole poses. Starts were put in contact, so a barrier may lie between the gas and a structure here.", "known_errors": "Against 14 measured energies of small molecules on hydroxylated silica, r²SCAN+rVV10 failed our check. It missed them by 0.51 eV on average (95% of their mean), mostly binding too strongly, and changes between like cases by 0.30 eV (326%). The other methods' errors in the energies were 83% in rev-vdW-DF2, 78% in RPBE-D3, 101% in HSE06-D3 and 93% in ωB97M-V. All but one of those cases set a powder against the best site of a small patch of glass, which has deep hollows and strained Si. They leave out additions across a Si–O bond, by a rule made after the first results. On quartz, the one crystal, r²SCAN+rVV10's error was 5%. None of those adsorbates had Ir. In 76 adsorptions of molecules on silicon and, less often, its oxide and nitride, mostly weak ones, the mean differences from our values corrected to CCSD(T) were 8% (0.05 eV) for r²SCAN+rVV10, 10% for rev-vdW-DF2, 12% for ωB97M-V, 15% for RPBE-D3 and 17% for HSE06-D3. In 70 random cases, two searches that were at least as thorough as this one differed by over 0.05 eV in five (by up to 1.2 eV, or about 50%), and in a sixth only one of them found a minimum with the molecule whole. So a lower structure is missed in a few per cent or more. In 25 cases, 1.3 to 2 times the area moved the energy by 0.02 eV on average (1%), and 0.19 at most. In 27 cases on nine crystalline faces, a slab half as thick again moved it by 0.01 eV on average (1%) and 0.08 at most, but on rutile TiO₂(110) the thickness moved it by up to 0.3 eV (12%).", "adsorption_energy_eV": {"r²SCAN+rVV10": -0.92, "rev-vdW-DF2": -0.79, "RPBE-D3": -0.87, "HSE06-D3": -1.01, "ωB97M-V": -0.97}, "agreement": "The 5 functionals agree on the sign. They span 0.22 eV, or 24% of r²SCAN+rVV10's value.", "log10_of_the_desorption_rate_per_s": {"about": "Only an estimate, which takes the binding energy for the barrier. Its prefactor of 1e16 per second is assumed, and could be off by two or three powers of ten. Each 0.1 eV of error in the energy is about another, and r²SCAN+rVV10 mostly binds too strongly, so the true rate is probably higher, and may lie outside the range. A reaction may come first.", "150 °C": {"r²SCAN+rVV10": 5, "range_over_the_functionals": [4, 7]}, "300 °C": {"r²SCAN+rVV10": 8, "range_over_the_functionals": [7, 9]}}, "in_r²SCAN+rVV10": {"geometry": {"about": "A bond here is a distance within 0.4 Å of the sum of two covalent radii, or 0.3 Å with H.", "binding": "No atom of it is within bonding distance of the surface, and it has no ordinary hydrogen bond.", "pair_that_comes_nearest_to_a_bond_ang": {"adsorbate Ir to surface H": 2.52}, "height_of_its_lowest_C_over_the_outermost_O_ang": 0.92, "its_most_changed_bonds_free_and_adsorbed_ang": {"Ir–C": [[2.27, 2.281], [2.129, 2.14], [2.195, 2.204], [2.114, 2.123]]}, "largest_move_in_the_slab_but_for_H_ang": {"O": 0.25}, "shortest_distance_to_its_periodic_images_ang": 6.54}, "parts_of_the_energy_eV": {"straining_the_slab": 0.15, "straining_the_adsorbate": 0.03, "joining_the_two_in_those_shapes": -1.1}, "rVV10's_term_within_the_whole_eV": -0.51, "bader_charges_e": {"net_on_the_adsorbate's_atoms": 0.07}, "dipole_of_the_free_adsorbate_debye": 1.01, "shift_of_the_vacuum_level_on_adsorption_eV": -0.37, "other_relaxed_structures": [{"binding": "No atom of it is within bonding distance of the surface, and it has no ordinary hydrogen bond.", "energy_from_the_same_zero_eV": -0.89}], "structure": {"about": "In Å, from the slab's nearest atom, with z along the outward normal.", "cell_ang": [[12.857, 0.0, 0.0], [-2.052, 12.692, 0.0], [0.0, 0.0, 32.0]], "adsorbate": ["Ir 4.08 1.06 1.72", "C 5.56 0.33 3.15", "C 5.90 -0.18 1.84", "C 5.99 -1.62 1.45", "C 6.25 0.93 1.02", "C 6.10 2.13 1.79", "C 5.66 1.76 3.10", "H 5.30 -0.26 4.01", "H 5.79 -1.75 0.39", "H 7.00 -2.01 1.65", "H 5.28 -2.23 2.01", "H 6.56 0.87 -0.01", "H 6.31 3.13 1.45", "H 5.45 2.43 3.91", "C 1.29 1.01 3.00", "C 1.50 -0.39 2.42", "C 2.54 -0.35 1.32", "C 2.52 0.71 0.33", "C 2.37 2.01 0.91", "C 2.25 1.98 2.34", "H 0.26 1.36 2.85", "H 1.46 1.01 4.08", "H 1.84 -1.09 3.19", "H 0.55 -0.81 2.04", "H 2.88 -1.32 0.96", "H 2.72 0.56 -0.72", "H 2.41 2.92 0.31", "H 2.34 2.95 2.84"], "nearest_atoms_of_the_slab": ["H 0.00 0.00 0.00", "H 4.65 2.62 -0.18", "O 2.90 -3.17 -0.64", "O 3.23 1.93 -2.80", "H 8.58 2.35 -0.47", "O 8.74 -0.14 -0.94", "O 5.58 0.99 -2.43", "O 0.73 1.90 -1.97", "O 4.45 -1.38 -1.94", "O 4.84 3.14 -0.99", "O 1.88 -1.53 -2.38", "O 8.44 3.30 -0.55", "O -0.77 0.24 -0.53", "O 1.96 4.18 -2.57", "Si 1.78 2.62 -2.96", "Si 4.75 2.37 -2.41", "H 3.15 -4.10 -0.59", "Si 3.20 -2.40 -2.04", "O 6.97 -1.17 -2.63", "H 9.62 -0.23 -0.55", "Si 5.49 -0.57 -2.88", "H 4.85 5.49 -0.53", "H 2.26 6.21 -0.67", "Si -0.51 0.86 -2.00", "H 0.44 -3.31 -0.56", "Si 8.52 -0.82 -2.41", "O 1.35 6.24 -0.98"]}}, "orbital_levels_from_the_vacuum_eV": {"about": "A thin slab's edges differ from a thick crystal's, and may be those of either face. An empty level within 1.2 eV of the vacuum is left out.", "r²SCAN+rVV10": {"clean_slab_over_the_whole_zone": {"highest_filled": -8.31, "lowest_empty": -1.59}, "free_adsorbate": {"highest_filled": -4.77}, "with_the_adsorbate_on_the_mesh": {"highest_filled": -5.06, "shares_of_those_on_the_adsorbate": [0.98]}}, "HSE06": {"clean_slab_over_the_whole_zone": {"highest_filled": -9.17, "lowest_empty": -1.4}, "free_adsorbate": {"highest_filled": -5.27}, "with_the_adsorbate_on_the_mesh": {"highest_filled": -5.53, "shares_of_those_on_the_adsorbate": [0.98]}}}, "runs_below": "They are those on the slab with its adsorbate, and any that ran out of memory. The references' had like inputs, and are left out with their warnings. The first steps were stopped after six on purpose, which the DFT code can call a failure.", "run_times": ["run in the DFT code that needed more memory, 3 runs: 67 to 234 s each on 8 vCPUs (AMD EPYC, Intel Xeon).", "relaxations with a learned potential, and not DFT (140 atoms): 65 s on one shared H100.", "search for poses with the learned potential PET-MAD-S 1.6.0 and D3, 2 runs (140 atoms): 1,502 to 2,423 s each on 16 vCPUs (AMD EPYC, Intel Xeon).", "r²SCAN+rVV10 first steps from several poses in the DFT code, 4 runs (140 atoms): 205 to 752 s each on 8 vCPUs (AMD EPYC, Intel Xeon).", "r²SCAN+rVV10 relaxation, 3 runs (140 atoms): 327 to 467 s each on 8 vCPUs (AMD EPYC, Intel Xeon).", "r²SCAN+rVV10 single point, 2 runs (140 atoms): 94 to 182 s each on 16 vCPUs (AMD EPYC).", "rev-vdW-DF2 and RPBE single points (140 atoms): 60 s on 8 vCPUs (AMD EPYC).", "HSE06 single point (140 atoms): 14 s on one H200.", "ωB97M-V single point (140 atoms): 25 s on one H200."]}